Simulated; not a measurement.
{"formula": "MgZn2S3", "space_group": "Imm2", "property": "point defect", "of": {"defect": "interstitial H"}, "method": {"name": "HSE06 supercell at one k-point, with the atoms held where r²SCAN left them after a search in PBEsol, and corrected for its size", "program": "VASP 6.6.1, with our DFT code for the band gap and the permittivities, and pydefect 0.10.1 for the correction", "known_error": "Hydrogen's levels were 0.09 eV from measured ones on average in eight semiconductors, though in wide gaps it came out deep where a shallow state is also seen."}, "notes": ["Charges from +1 to −1 were calculated, in a supercell of 48 atoms whose images lie 9.5 Å apart. There, at one mean-value k-point, away from Γ, VASP relaxed twelve defect structures with PBEsol, and then, with r²SCAN, the best at each charge that the defect held. A relaxation stops, often at its first step in the second functional, once it is predicted to gain under 4 meV more in the first or 8 meV in the second, and that gain is counted. One that runs out of steps may have up to 50 meV left. The size correction (after Kumagai and Oba) uses a static permittivity of 7.7 to 7.9 by axis.", "Only its likeliest places were calculated, so a lower one may have been missed. Only the nearest neighbours are listed, so longer bonds may be left out.", "The remaining notes are on the crystal's structure and ground state.", "The gap in r²SCAN is typically 20 to 30% too narrow, by our tests."], "caution": "Some of these results are doubtful; see the notes after them.", "structure": {"cell": {"a": 3.869, "b": 11.63, "c": 5.489}, "sites": [["Mg", "2a", 0, 0, 0], ["Zn", "4d", 0, 0.3315, 0.001], ["S", "2b", 0, 0.5, 0.2335], ["S", "4d", 0, 0.1716, 0.2585]], "relaxed_in": "r²SCAN", "starting_structure": "a calculated one from the Alexandria database"}, "values": {"host_band_gap_eV": 3.69, "stable_charges": [1, -1], "transition_levels": [{"charges": "+1/-1", "above_valence_band_eV": 2.18, "below_conduction_band_eV": 1.51}]}, "ground_state": {"method": "r²SCAN", "program": "our DFT code", "energy_above_hull_meV_per_atom": 21, "magnetic_order": "none"}, "notes_on_the_results": {"notes": ["VASP then ran HSE06 on three of the defect's structures and on the perfect cell, with the atoms held. Those are the states that were stable in r²SCAN or might become so, and the hybrid hasn't tested any other charge. The valence-band top is the perfect cell's highest level, moved by r²SCAN's step from its k-point to the true top, and the gap of 3.7 eV is HSE06's by our DFT code.", "As the Fermi level rises through the gap, the defect's charge goes from +1 to −1. (+1/−1) lies 2.18 eV above the valence-band top and 1.51 eV below the conduction-band bottom. It takes more than one electron at once (negative U), and there the charge 0 lies 0.75 eV higher.", "Counting from the valence-band top, the study from r²SCAN's energies, in the same gap, has (+1/−1) at 2.12 eV.", "At a charge of +1, it has 1 S at 1.35 Å, and one Zn atom has moved 0.7 Å away from it. At a charge of −1, it has 1 Zn at 1.84 Å and 2 Mg at 1.96 Å.", "HSE06 often makes so wide a gap too narrow, by a few tenths of an eV or, in the widest, by over 2 eV, so levels may lie further from one edge or both than is given, and one just inside the true gap may be missed.", "Another form of this crystal is 4 meV per atom lower, so this one may be unstable to a distortion that this supercell can't hold."]}, "run_times": {"this_property": ["Our DFT code, r²SCAN single point (6 atoms, 72 k-points): 8 s on 4 vCPUs (AMD EPYC).", "Our DFT code, HSE06 single point (6 atoms, 48 k-points): 18 s on 16 vCPUs (AMD EPYC).", "Our DFT code, r²SCAN single point with band energies (6 atoms, 144 k-points, bands at 4 k-points): 8 s on 4 vCPUs (AMD EPYC).", "Our DFT code, r²SCAN DFPT Γ-point phonons, permittivity and Born charges with their ground state (6 atoms, 72 k-points, further k-points of its own for the field's response): 30 s on 4 vCPUs (AMD EPYC).", "pydefect, finite-size charge corrections, 14 runs: 2 to 3 s each on 4 vCPUs, summing to 30 s.", "Its runs, timed or not, include those on the perfect crystal, and the semilocal search for the defect's structures."]}}